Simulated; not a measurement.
{"formula": "K2PuHfS4", "space_group": "P2/m", "property": "orbital make-up of the electronic states", "method": {"name": "r²SCAN, with Löwdin's projections of the states", "program": "our DFT code", "known_error": "In our tests on 61 crystals, our DFT code and VASP agreed within 0.05 eV on a centre and 1 point on a share nine times in ten, but another choice of orbitals often changes a share by 10 to 60% of itself, and typically moves a centre by 0.1 eV, or by 0.3 for an early metal's d and 0.7 for a metal's p."}, "notes": ["Our DFT code projects the states on free atoms' orbitals, made orthogonal by Löwdin's method, and our own script averages over energy, so counts and shares are approximate.", "A shell's centre is the mean energy of the middle 80% of its filled states, over all its element's atoms, and its marks are the means around their 10% and 90% points. Its count includes its share of the bonds, so a formally empty shell has one too.", "Energies are from the Fermi level, and states are counted down to −12 eV, or −17 for K 3p, Pu 6d, Hf 5d and S 3p. A shell may have gaps between its marks, so its centre is a mean and needn't be a level. Weight in a distant band can pull a mark far out, and the centre too.", "In reality the 5f states of Pu are much changed by spin–orbit coupling and by correlation, which are left out, so their figures are only a rough guide.", "Densities of states are of both spins, and are converged to about 5%, except beside narrow peaks and in dips. Those at the Fermi level are averaged over about 0.1 eV, so beside a steep edge they take in its tail.", "The empty d shell of K isn't projected on, though those of Ca, Sr and Ba are. So the other atoms' figures take in part of that weight, and can read up to about a fifth higher than they would beside one of those three.", "The rest of the states lies in shells that aren't named, such as most elements' outer s, or in no orbital, as between the atoms. Most metals' empty p shells aren't projected on, so their neighbours' counts and shares take in part of that weight.", "The d shell of Pu is wide enough to take in part of the neighbours' states, so its weight in the filled states and at the Fermi level can be too high.", "These states are calculated without spin–orbit coupling, which would split Hf 5d.", "The remaining notes are on the crystal's structure and ground state.", "A partly filled 5f shell has several states in r²SCAN, and a calculation can end in one that is up to 0.1 eV per atom above the lowest, with another gap and another ranking of the magnetic orders. In our tests, r²SCAN's volumes for metals with moments on plutonium ran from 6% too small to 10% too large.", "The ground state's moments on plutonium are the spins alone, without the orbital moments that spin–orbit coupling brings. The real moments on plutonium, and their order, may be quite different, and in many such metals they vanish.", "DFT can miss strong correlation in the 5f bands of plutonium, so the real states at the Fermi level may be quite different.", "r²SCAN can give a metal moments that are too large, or that the real one lacks, and can choose the wrong order."], "caution": "The crystal's structure or ground state is in some doubt; see the notes after the results.", "values": {"filled_shells": {"K 3p": {"electrons_per_atom": 6.0, "centre_eV": -15.54, "lower_mark_eV": -16.0, "upper_mark_eV": -14.9}, "Pu 6d": {"electrons_per_atom": 2.0, "centre_eV": null, "lower_mark_eV": null, "upper_mark_eV": -2.1}, "Pu 5f": {"electrons_per_atom": 5.5, "centre_eV": -0.87, "lower_mark_eV": -2.2, "upper_mark_eV": -0.2}, "Hf 5d": {"electrons_per_atom": 2.6, "centre_eV": null, "lower_mark_eV": null, "upper_mark_eV": -0.6}, "S 3p": {"electrons_per_atom": 4.8, "centre_eV": -4.24, "lower_mark_eV": -5.6, "upper_mark_eV": -3.1}}, "states_at_the_fermi_level_per_eV_per_atom": 0.38, "mean_states_per_eV_per_atom_in_ranges_from_the_fermi_level": {"−1.5 to 0 eV": 0.5, "−0.3 to 0 eV": 0.71, "0 to 0.3 eV": 0.37, "0 to 1.5 eV": 0.55}, "shares_at_the_fermi_level_percent": {"Pu 5f": 56, "Hf 5d": 23, "Pu 6d": 9, "S 3p": 6, "the rest": 6}, "states_at_the_fermi_level_per_eV_per_atom_of_its_element": {"Pu 6d": 0.27, "Pu 5f": 1.73, "Hf 5d": 0.71, "S 3p": 0.043}}, "structure": {"cell": {"a": 6.91, "b": 3.903, "c": 7.641, "beta": 106.8}, "sites": [["K", "1a", 0, 0, 0], ["K", "1e", 0.5, 0.5, 0], ["Pu", "1f", 0, 0.5, 0.5], ["Hf", "1g", 0.5, 0, 0.5], ["S", "2m", 0.2605, 0, 0.7035], ["S", "2n", 0.2878, 0.5, 0.3036]], "relaxed_in": "r²SCAN", "starting_structure": "a calculated one from the Alexandria database"}, "ground_state": {"method": "r²SCAN", "program": "our DFT code", "energy_above_hull_meV_per_atom": 29, "magnetic_order": "antiferromagnetic", "kind_of_order_is_decided_in_this_method": false}, "notes_on_the_results": {"notes": ["Part of Pu 6d lies far down, among the s bands, which pull its lower mark down to −14.0 eV, and can pull its centre too, which comes out at −6.20 eV, so neither is given as a value.", "Part of Hf 5d lies far down, among the s bands, which pull its lower mark down to −11.6 eV, and can pull its centre too, which comes out at −4.81 eV, so neither is given as a value.", "Within 1.5 eV of the Fermi level the density of states, per eV and atom and averaged over about 0.1 eV, is highest (0.90) at +0.50 eV. Unaveraged, it is under 0.002, as in a gap or a very light band, from about −2.63 to −1.43 eV.", "The remaining notes are on the crystal's structure and ground state.", "The magnetic order is undecided, since the lowest states are too close to rank with confidence.", "Spin–orbit coupling takes the ground state's density of states at the Fermi level from 0.38 to 0.70 per eV per atom. So large a change may come from a sharp peak, and is then unreliable."]}, "run_times": {"this_property": ["Our DFT code, r²SCAN single point with density of states (32 atoms, 135 k-points, 459-point k-mesh for the density of states, spin-polarised): 15 min on 16 vCPUs (Intel Xeon)."]}}